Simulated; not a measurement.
{"formula": "Mn", "space_group": "I4/mmm", "property": "relaxed structure and formation energy", "method": {"name": "r²SCAN", "program": "dft", "known_error": "On elements in our tests, it missed measured volumes by 1.5% on average. Its competing phases and elements may have used any of our builds. Put on one zero, their energies agreed within 0.13 meV per atom in nine of ten, but about one magnetic run in fifty ended in another state."}, "notes": ["The hull is built from a list of measured and predicted phases of these elements, in the same method. Most of those were relaxed by a learned potential and then loosely by DFT, which in a few left the potential's cell as it was.", "In our tests the cohesive energies of 22 transition metals missed by 0.4 eV per atom on average, and a compound carries its elements' errors in proportion.", "The states at the Fermi level are averaged over about 0.1 eV.", "r²SCAN can give a metal moments that are too large, or that the real one lacks, and can choose the wrong order.", "r²SCAN's large moments on Mn made several metals' volumes over 5% too large in our tests."], "caution": "Some of these results are doubtful; see the notes after them.", "structure": {"cell": {"a": 3.092, "c": 3.122}, "sites": [["Mn", "2a", 0, 0, 0]], "relaxed_in": "r²SCAN", "before_relaxation": {"source": "a calculated one from the Alexandria database", "space_group": "Imma", "cell": {"a": 4.145, "b": 10.378, "c": 4.275}, "sites": [["Mn", "4a", 0, 0, 0], ["Mn", "4e", 0, 0.25, 0.0559], ["Mn", "8h", 0, 0.1301, 0.5434]]}}, "values": {"formation_energy_eV_per_atom": 0.0, "energy_above_hull_meV_per_atom": 0, "cohesive_energy_eV_per_atom": 3.23, "band_gap_eV": 0.0, "states_at_fermi_level_per_eV_per_atom": 0.7, "unenhanced_sommerfeld_coefficient_mJ_per_K2_per_mol_of_atoms": 1.66, "density_g_per_cm3": 6.11, "volume_Å3_per_atom": 14.92, "magnetic_order": "antiferromagnetic", "kind_of_order_is_decided_in_this_method": true, "net_moment_μB_per_formula_unit": 0.0, "dimensions_of_bonding": 3, "is_polar": false, "nearest_neighbours_Å": {"Mn–Mn": 2.69}, "neighbours": {"Mn": "14 Mn (8 at 2.69, 4 at 3.09 and 2 at 3.12 Å)"}}, "measured": ["Measured on Mn (phase not stated): Sommerfeld coefficient 13.8 mJ/(K²·mol of atoms) (2 to 4 K).", "Measured on Mn (α, I-43m): Sommerfeld coefficient 13.8 mJ/(K²·mol of atoms).", "Measured on Mn (β, P4132): band gap 0 eV (metallic, no gap).", "Measured on Mn (phase not stated): band gap 0 eV (a metal, no gap).", "Measured on Mn (I-43m): cohesive energy 66.7 kcal/mol (heat of sublimation).", "Measured on Mn (I-43m): cohesive energy 67 kcal/mol (300 K).", "Measured on Mn (I-43m): cohesive energy 280.7 kJ/mol, or 2.909 eV per atom (enthalpy of atomisation).", "Measured on Mn (bcc): density 7.4 g/cm³.", "Measured on Mn (alpha, I-43m): density 7.44 g/cm³ (293 K).", "Measured on Mn (complex cubic, I-43m): density 7300 kg/m³ (293 K).", "Measured on Mn (β, P4332): formation enthalpy 2 kJ/mol (298 K).", "Measured on Mn (β, P4332): formation enthalpy 0.021 eV/atom (298 K).", "Measured on Mn (I-43m): volume 12.21 Å³/atom (298 K, diffraction)."], "notes_on_the_results": {"notes": ["DFT reaches this structure both by itself and after a learned potential has taken the relaxation's first steps. No distortion of lower symmetry was looked for, except any that an order of spins or orbitals brings, so the crystal may be unstable against one.", "The crystal's structure is within 0.1 Å of space group Im-3m.", "The crystal's relaxation began in space group Imma with 8 atoms in the primitive cell, and ended within 0.03 Å of the higher symmetry of space group I4/mmm.", "The formation energy is relative to antiferromagnetic δ-Mn (lower in r²SCAN than its usual form).", "Another structure of this formula, a measured one (COD 9011068) in space group I-43m, lies 119 meV per atom above the crystal.", "Not all of this formula's structures in our list were calculated, and another may lie nearer to the crystal in energy than the one that is 119 meV per atom higher."]}, "run_times": {"relaxation_and_ground_state": ["The learned potential PET-OMat, first guess at the structure, which DFT may not use (8 atoms): 7 s on 4 vCPUs (AMD EPYC).", "r²SCAN single point (8 atoms, 120 k-points, spin-polarised): 3.0 min on 4 vCPUs (Intel Xeon).", "r²SCAN single point (8 atoms, 432 k-points, spin-polarised, light settings): 3.3 min on 16 vCPUs (Intel Xeon).", "r²SCAN relaxation, 12 runs (8 atoms, spin-polarised): from 11 s (147 k-points, 2 steps) to 51 s (864 k-points, 8 steps) on 16 vCPUs (Intel Xeon), summing to 4.2 min.", "r²SCAN single point, 35 runs (spin-polarised): from 8 s (8 atoms, 288 k-points, light settings) to 50 s (8 atoms, 432 k-points, light settings) on 4 vCPUs (Intel Xeon), summing to 8.0 min.", "r²SCAN relaxation (8 atoms, 147 k-points, spin-polarised, 11 steps): 5.5 min on 4 vCPUs (Intel Xeon).", "r²SCAN single point, with its SCF unconverged (8 atoms, 432 k-points, spin-polarised, light settings): 3.3 min on 4 vCPUs (Intel Xeon).", "r²SCAN single point with band energies (2 atoms, 6,750 k-points, bands at 594 k-points, spin-polarised): 18 s on 4 vCPUs (Intel Xeon).", "Together these used 3.3 vCPU-hours."]}}